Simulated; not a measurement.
{"property": "hyperfine couplings of a paramagnetic defect, as ESR and ENDOR would see them", "host": "zinc-blende GaAs", "formula": "GaAs", "defect": "C on a site of As next to a vacancy of As", "symbol": "C_As–v_As", "charge": 1, "spin_S": "1/2", "method": "Every coupling is calculated by DFT, and not measured, in the plane-wave PAW program VASP 6.6.1 (a patched build), with the tensors as in Szász, Hornos, Marsman and Gali (Phys. Rev. B 88, 075202). Each is under its method's name: the screened hybrid HSE06; DD-PBE0, an unscreened hybrid with a share of 1/ε∞ = 0.086 of exact exchange (with ε∞ from r²SCAN in our DFT code); the meta-GGA r²SCAN; or the GGA PBEsol. With less exact exchange a trapped carrier tends to spread further. The cell has 216 sites, on r²SCAN's lattice from our DFT code, with one mean-value k-point, a cutoff of 400 eV and the PAW files As_GW, C and Ga_GW. The starting structure and the spin came from an earlier search over sites, shapes and spins, in r²SCAN and HSE06 in our DFT code. HSE06 relaxed it at that spin, aiming at forces under 0.05 eV/Å. Each method was then made self-consistent at that one structure and spin, from HSE06's orbitals. To show the one k-point's error, which is probably smaller in the hybrids, PBEsol was also run on a 2×2×2 Monkhorst–Pack mesh. The contact term includes VASP's perturbative term for the core's polarisation at C, which VASP finds with a GGA's potential in every method. It leaves out the frozen core's polarisation at As and Ga. No quadrupole coupling is given for Ga, as the field gradient there depends too much on the PAW file or on spin–orbit coupling. The calculation is scalar-relativistic, with no spin–orbit coupling, and so has no g shift and no orbital term. It has no vibrations either. Nuclear spins, moments and abundances are from EasySpin's table, after Stone (IAEA INDC(NDS)-0658 and 0650).", "lab_check": "For nuclei other than transition-metal guests' own, the method passed its check against 73 measured couplings of 45 centres: HSE06's median error in a coupling's size was 7%, with 65 within 30%. DD-PBE0's was 7%, r²SCAN's 10% and PBEsol's 19%. HSE06's median error in 16 measured quadrupole couplings' sizes was 8%, and 58 of 71 centres had the point group of their source's model. Signs weren't checked, and many of the measured values were read from abstracts or from others' tables. Another 8 measured centres have no finished calculation.", "known_error": "In tests in HSE06 on a few centres, the largest coupling of the atom with the most spin changed by up to 7% in a cell twice as large (5 centres, in SiC, AlN, Si₃N₄ and HfO₂), by up to 3% with a higher cutoff and finer grids (9 centres), and by under 1% when relaxed further (10). In the first two of those tests, weaker couplings changed by up to 11% and 6%. All of those were at the Γ point. For five more centres in smaller cells of InGaZnO₄, In₂O₃ and ZnO, three of them at a mean-value point, the higher cutoff and finer grids changed none by over 4%. In narrower gaps the spin reaches further, and the errors are larger: for Se⁺ in Si, in PBEsol, 512 sites on a mesh changed the nearest Si's coupling by about 20%, and a weaker one by over a factor of two. Each PAW file was tested on a few small radicals or free ions, against all-electron X2C in PySCF in the same functional, with the coupling's operator by our own code. Each isotope below has VASP's error in a for the worst test with s-like spin, and for the worst with pure p or d spin, whose a comes from polarisation alone, where there was such a test. Those errors are percentages of the all-electron HSE06 value, and a positive one lies on the side away from zero. With p or d spin, much of r²SCAN's and PBEsol's difference from HSE06 in a is this error in the core's treatment, so b and the atoms' spins compare the functionals more fairly. The field gradients weren't tested in that way. Quadrupole couplings of B, Zn, Ga, Ge and In may be somewhat off. Searching 61 defects again, with three times the random moves, found a lower state at 7 of their 183 stable charges (4%).", "definitions": "Couplings are for H = S·A·I, with the state's whole spin S, and include the sign of the isotope's magnetic moment. The isotropic part a is the contact term. The axial part b is half of the dipolar principal value of largest size, so an axial tensor has a + 2b along its axis and a − b across it. At g = 2, 28.0 MHz splits a line by 1 mT. Vzz is the electric field gradient's principal value of largest size, and η is |Vxx − Vyy|/|Vzz|. In the methods other than HSE06, b and Vzz are from the principal values whose axes lie nearest to HSE06's. An atom's spin is the net spin, in electrons, of all the space that is nearer to it than to any other atom, so a vacancy's is shared among its neighbours. The parts by angular momentum are those within its PAW sphere, which misses much of a diffuse orbital and can take in some of a neighbour's. Places are in Å from the defect's middle. They and the axes are in the Cartesian frame of the primitive cell below. A small v is a vacancy.", "notes": ["In the search this charge was never the lowest, at any Fermi level in the gap, so it would be seen only out of equilibrium, as after light or irradiation."], "structure_in_HSE06": {"in_words": "One C lies on a 4-fold site of As, with 4 Ga at 1.98 to 2.08 Å. A 4-fold site of As is empty, 4.09 Å from the C.", "atoms_as_element_x_y_z_spin": ["C 1.45 -1.45 0.01 0.00", "Ga 0.46 -0.46 1.42 0.04", "Ga 0.23 -2.62 -1.15 0.00", "Ga 2.62 -0.23 -1.15 0.00", "Ga 2.65 -2.65 1.20 0.00", "Ga -2.89 2.89 1.38 0.38", "Ga 0.15 3.05 -1.60 0.12", "Ga -3.06 -0.15 -1.61 0.12"]}, "spin_on_all_atoms_by_element": {"HSE06": {"As": 0.23, "C": 0.0, "Ga": 0.77}, "DD-PBE0": {"As": 0.24, "C": 0.0, "Ga": 0.75}, "r²SCAN": {"As": 0.24, "C": 0.0, "Ga": 0.76}, "PBEsol": {"As": 0.25, "C": 0.0, "Ga": 0.74}, "PBEsol on the mesh": {"As": 0.26, "C": 0.0, "Ga": 0.74}}, "isotopes": {"¹³C": {"I": "1/2", "γ/2π_MHz/T": 10.708, "natural_abundance_percent": 1.07, "tests_on_radicals": {"with s-like spin": {"all_electron_a_in_HSE06_MHz": 288, "VASP's_error_percent": {"HSE06": 1, "r²SCAN": 9, "PBEsol": 5}}, "with pure p spin": {"all_electron_a_in_HSE06_MHz": 83.2, "VASP's_error_percent": {"HSE06": 5, "r²SCAN": 40, "PBEsol": 19}}, "VASP's_error_in_b_in_HSE06_percent": 3}}, "⁶⁹Ga": {"I": "3/2", "γ/2π_MHz/T": 10.248, "Q_barn": 0.171, "natural_abundance_percent": 60.108, "tests_on_radicals": {"with s-like spin": {"all_electron_a_in_HSE06_MHz": 1783, "VASP's_error_percent": {"HSE06": 1, "r²SCAN": -4, "PBEsol": 1}}, "with pure p spin": {"all_electron_a_in_HSE06_MHz": -310, "VASP's_error_percent": {"HSE06": 6, "r²SCAN": 39, "PBEsol": 2}}, "VASP's_error_in_b_in_HSE06_percent": 3}}, "⁷⁵As": {"I": "3/2", "γ/2π_MHz/T": 7.315, "Q_barn": 0.314, "natural_abundance_percent": 100.0, "tests_on_radicals": {"with s-like spin": {"all_electron_a_in_HSE06_MHz": 1127, "VASP's_error_percent": {"HSE06": 2, "r²SCAN": -3, "PBEsol": 3}}, "with pure p spin": {"all_electron_a_in_HSE06_MHz": -25.0, "VASP's_error_percent": {"HSE06": 43, "r²SCAN": 218, "PBEsol": -30}}, "VASP's_error_in_b_in_HSE06_percent": 1}}}, "about_the_shells": "No symmetry was imposed on the runs. The approximate point group has those of the crystal's operations that keep the nearby atoms within 0.07 Å (0.2 Å in a flexible network, if its bonds match), and the main spins and their couplings within 15%, in HSE06 or on a mesh if one was run. Spins and tensors are averaged over it, since the supercell and its k-point often have less symmetry than the defect. Where they split like nuclei by more than that, the group found is too low. A shell is the nuclei of one element that lie about as far from the defect's middle and whose principal values match within about 5% of the largest, by symmetry or by chance. Its values are their mean, and its place, neighbours and axis are those of one of them. Only the defect's own atoms, those with the most spin and the most strongly coupled are given, and none that lies nearly as close to the defect's image in the next cell. The values are for one frozen structure, whose spin can be gathered on fewer atoms than ESR finds. A real centre that hops or tunnels between like distortions shows their average, and one on another of the host's sites may differ.", "approximate_point_group": "Cs", "shells": [{"nucleus": "¹³C", "count": 1, "role": "the defect's own", "place_Å": "1.45 -1.45 0.01", "from_the_nearest_atom_with_the_most_spin_Å": 6.28, "neighbours": "4 Ga at 1.98 to 2.08 Å", "spin_on_each_atom": {"HSE06": 0.001, "DD-PBE0": 0.002, "r²SCAN": 0.002, "PBEsol": 0.002, "PBEsol on the mesh": 0.001}, "isotropic_a_MHz": {"HSE06": 1.2, "DD-PBE0": 1.89, "r²SCAN": 1.86, "PBEsol": 2.71, "PBEsol on the mesh": 1.32}, "core's_part_of_a_in_HSE06_MHz": -0.04, "axial_b_MHz": {"HSE06": 0.29, "DD-PBE0": 0.3, "r²SCAN": 0.32, "PBEsol": 0.29, "PBEsol on the mesh": 0.14}, "principal_values_in_HSE06_MHz": [1.78, 0.99, 0.84], "axis_of_b_in_HSE06": "0.67 -0.67 0.32"}, {"nucleus": "⁶⁹Ga", "count": 1, "role": "the one with the most spin in HSE06", "place_Å": "-2.89 2.89 1.38", "neighbours": "3 As at 2.44 to 2.45 Å", "spin_on_each_atom": {"HSE06": 0.378, "DD-PBE0": 0.34, "r²SCAN": 0.363, "PBEsol": 0.308, "PBEsol on the mesh": 0.309}, "spin_in_its_sphere_in_HSE06": {"s": 0.045, "p": 0.16, "d": 0.001}, "isotropic_a_MHz": {"HSE06": 656, "DD-PBE0": 552, "r²SCAN": 618, "PBEsol": 468, "PBEsol on the mesh": 463}, "axial_b_MHz": {"HSE06": 65.4, "DD-PBE0": 60.3, "r²SCAN": 66.5, "PBEsol": 54.4, "PBEsol on the mesh": 54.6}, "principal_values_in_HSE06_MHz": [787, 591, 590], "axis_of_b_in_HSE06": "0.58 -0.58 -0.58"}, {"nucleus": "⁶⁹Ga", "count": 2, "place_Å": "-2.86 5.69 4.24", "from_the_nearest_atom_with_the_most_spin_Å": 4.0, "neighbours": "4 As at 2.45 to 2.48 Å", "spin_on_each_atom": {"HSE06": 0.015, "DD-PBE0": 0.015, "r²SCAN": 0.015, "PBEsol": 0.014, "PBEsol on the mesh": 0.013}, "spin_in_its_sphere_in_HSE06": {"s": 0.004, "p": 0.007, "d": 0.002}, "isotropic_a_MHz": {"HSE06": 61.9, "DD-PBE0": 57.3, "r²SCAN": 59.9, "PBEsol": 53.6, "PBEsol on the mesh": 44.7}, "axial_b_MHz": {"HSE06": 3.67, "DD-PBE0": 3.46, "r²SCAN": 3.96, "PBEsol": 3.1, "PBEsol on the mesh": 3.12}, "principal_values_in_HSE06_MHz": [69.2, 58.8, 57.6], "axis_of_b_in_HSE06": "0.76 -0.49 -0.43"}, {"nucleus": "⁶⁹Ga", "count": 2, "place_Å": "-3.06 -0.15 -1.61", "from_the_nearest_atom_with_the_most_spin_Å": 4.27, "neighbours": "3 As at 2.41 Å", "spin_on_each_atom": {"HSE06": 0.123, "DD-PBE0": 0.125, "r²SCAN": 0.121, "PBEsol": 0.128, "PBEsol on the mesh": 0.122}, "spin_in_its_sphere_in_HSE06": {"s": 0.003, "p": 0.046, "d": 0.001}, "isotropic_a_MHz": {"HSE06": 30.2, "DD-PBE0": 29.8, "r²SCAN": 36.9, "PBEsol": 26.0, "PBEsol on the mesh": 21.1}, "axial_b_MHz": {"HSE06": 18.8, "DD-PBE0": 20.8, "r²SCAN": 20.5, "PBEsol": 22.0, "PBEsol on the mesh": 20.6}, "principal_values_in_HSE06_MHz": [67.8, 11.7, 11.3], "axis_of_b_in_HSE06": "0.57 0.56 0.60"}, {"nucleus": "⁶⁹Ga", "count": 1, "place_Å": "-5.71 5.71 1.42", "from_the_nearest_atom_with_the_most_spin_Å": 3.99, "neighbours": "4 As at 2.45 to 2.47 Å", "spin_on_each_atom": {"HSE06": 0.015, "DD-PBE0": 0.015, "r²SCAN": 0.015, "PBEsol": 0.014, "PBEsol on the mesh": 0.014}, "spin_in_its_sphere_in_HSE06": {"s": 0.003, "p": 0.008, "d": 0.002}, "isotropic_a_MHz": {"HSE06": 47.1, "DD-PBE0": 39.8, "r²SCAN": 44.0, "PBEsol": 33.6, "PBEsol on the mesh": 41.5}, "axial_b_MHz": {"HSE06": 4.02, "DD-PBE0": 3.82, "r²SCAN": 4.28, "PBEsol on the mesh": 3.39}, "principal_values_in_HSE06_MHz": [55.1, 43.6, 42.6], "axis_of_b_in_HSE06": "-0.51 0.51 0.69"}, {"nucleus": "⁷⁵As", "count": 1, "place_Å": "-4.30 4.30 -0.03", "from_the_nearest_atom_with_the_most_spin_Å": 2.44, "neighbours": "4 Ga at 2.44 to 2.47 Å", "spin_on_each_atom": {"HSE06": 0.043, "DD-PBE0": 0.042, "r²SCAN": 0.042, "PBEsol": 0.039, "PBEsol on the mesh": 0.038}, "spin_in_its_sphere_in_HSE06": {"s": 0.001, "p": 0.018, "d": 0.001}, "isotropic_a_MHz": {"HSE06": 25.7, "DD-PBE0": 15.2, "r²SCAN": 29.0, "PBEsol": 9.68, "PBEsol on the mesh": 13.1}, "axial_b_MHz": {"HSE06": 14.2, "DD-PBE0": 14.0, "r²SCAN": 14.9, "PBEsol": 13.0, "PBEsol on the mesh": 12.2}, "principal_values_in_HSE06_MHz": [54.1, 13.2, 9.86], "axis_of_b_in_HSE06": "0.65 -0.65 0.39", "quadrupole_coupling_eQVzz/h_MHz": {"HSE06": 26.9, "DD-PBE0": 28.6, "r²SCAN": 26.9, "PBEsol": 29.8, "PBEsol on the mesh": 27.4}, "η_in_HSE06": 0.14}, {"nucleus": "⁷⁵As", "count": 2, "place_Å": "-4.26 1.44 2.80", "from_the_nearest_atom_with_the_most_spin_Å": 2.45, "neighbours": "4 Ga at 2.45 to 2.48 Å", "spin_on_each_atom": {"HSE06": 0.031, "DD-PBE0": 0.03, "r²SCAN": 0.03, "PBEsol": 0.029, "PBEsol on the mesh": 0.03}, "spin_in_its_sphere_in_HSE06": {"s": 0.001, "p": 0.011, "d": 0.001}, "isotropic_a_MHz": {"HSE06": 26.0, "DD-PBE0": 18.6, "r²SCAN": 29.9, "PBEsol": 14.5, "PBEsol on the mesh": 11.0}, "axial_b_MHz": {"HSE06": 9.43, "DD-PBE0": 9.21, "r²SCAN": 9.83, "PBEsol": 8.32, "PBEsol on the mesh": 9.21}, "principal_values_in_HSE06_MHz": [44.8, 18.2, 14.8], "axis_of_b_in_HSE06": "-0.61 -0.42 0.67", "quadrupole_coupling_eQVzz/h_MHz": {"HSE06": 27.2, "DD-PBE0": 28.5, "r²SCAN": 27.6, "PBEsol": 29.1, "PBEsol on the mesh": 29.3}, "η_in_HSE06": 0.47}, {"nucleus": "⁶⁹Ga", "count": 1, "place_Å": "0.46 -0.46 1.42", "from_the_nearest_atom_with_the_most_spin_Å": 4.74, "neighbours": "1 C at 1.98 Å and 2 As at 2.46 Å", "spin_on_each_atom": {"HSE06": 0.035, "DD-PBE0": 0.036, "r²SCAN": 0.031, "PBEsol": 0.039, "PBEsol on the mesh": 0.05}, "spin_in_its_sphere_in_HSE06": {"s": 0.002, "p": 0.009}, "isotropic_a_MHz": {"PBEsol": 33.1, "PBEsol on the mesh": 23.1}, "axial_b_MHz": {"PBEsol": 4.66, "PBEsol on the mesh": 6.79}, "principal_values_in_HSE06_MHz": [33.5, 23.2, 23.0], "axis_of_b_in_HSE06": "0.45 -0.45 0.77"}], "agreement_between_methods": {"about": "Each is against HSE06. The overlap is 1 − Σ|s − s′|/Σ(|s| + |s′|) over all atoms, and is 1 where their spins are the same. The counts and the mean are over the shells above that have a principal value of 5 MHz or more in HSE06, and the mean is of the changes' sizes, in the principal value whose axis lies nearest to that of HSE06's largest.", "DD-PBE0": {"overlap_of_the_atoms'_spins": 0.96, "shells_with_the_same_sign_of_a": "7 of 7", "same_strongest_shell": true, "mean_change_in_the_largest_principal_value_percent": 13}, "r²SCAN": {"overlap_of_the_atoms'_spins": 0.98, "shells_with_the_same_sign_of_a": "7 of 7", "same_strongest_shell": true, "mean_change_in_the_largest_principal_value_percent": 9}, "PBEsol": {"overlap_of_the_atoms'_spins": 0.92, "shells_with_the_same_sign_of_a": "7 of 7", "same_strongest_shell": true, "mean_change_in_the_largest_principal_value_percent": 23}}, "host_crystal": {"space_group": "F-43m", "primitive_cell_Å": ["2.8340 -2.8341 0.0000", "-2.8340 0.0000 -2.8340", "2.8340 2.8341 0.0000"], "supercell_matrix": [[3, 6, 3], [3, 0, 3], [3, 0, -3]], "nearest_image_Å": 17}, "run_times": ["a rough start in PBEsol or PBEsol+U, an HSE06 relaxation, and the couplings in HSE06 and then in the three other methods, and in PBEsol on a mesh, in VASP (215 atoms): 9,291 s on 32 vCPUs (AMD EPYC)."]}